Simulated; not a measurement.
{"formula": "Sr2Zn6Ge3", "space_group": "P-62m", "property": "electric field gradients and quadrupole couplings", "method": {"name": "r²SCAN", "program": "dft", "known_error": "In our tests on 74 crystals, 83 quadrupole couplings of various elements lay typically 10% from the measured ones, and within 25% four times in five, though small ones can be far off."}, "notes": ["The gradients are for atoms at rest. Vzz is the tensor's principal value of largest size. A coupling is the size of eQVzz/h, for the isotope's tabulated quadrupole moment Q (Stone, IAEA, INDC(NDS)-0833, 2021). A site's number counts its element's sites in the structure's order."], "caution": "Some of these results are doubtful; see the notes after them.", "structure": {"cell": {"a": 7.71, "c": 4.24}, "sites": [["Sr", "2c", "1/3", "2/3", 0], ["Zn", "3f", 0.1859, 0, 0], ["Zn", "3g", 0.7033, 0, 0.5], ["Ge", "3g", 0.3618, 0, 0.5]], "relaxed_in": "r²SCAN", "starting_structure": "a calculated one, made by putting other elements into a structure from the Materials Project or the Crystallography Open Database and relaxing it with the learned potential PET-OMat"}, "values": {"sites": {"Sr": {"Vzz_1e21_V_per_m2": -0.24, "asymmetry": 0.0, "isotope": "87Sr", "quadrupole_coupling_size_MHz": 1.8, "highest_NQR_line_MHz": 0.3}, "Zn1": {"Vzz_1e21_V_per_m2": -4.01, "asymmetry": 0.83, "Vzz_axis": "at right angles to c", "isotope": "67Zn", "quadrupole_coupling_size_MHz": 11.8, "highest_NQR_line_MHz": 3.22}, "Zn2": {"Vzz_1e21_V_per_m2": -4.12, "asymmetry": 0.69, "Vzz_axis": "at right angles to c", "isotope": "67Zn", "quadrupole_coupling_size_MHz": 12.2, "highest_NQR_line_MHz": 3.39}, "Ge": {"Vzz_1e21_V_per_m2": -4.61, "asymmetry": 0.03, "isotope": "73Ge", "quadrupole_coupling_size_MHz": 21.9, "highest_NQR_line_MHz": 3.64}}}, "ground_state": {"method": "r²SCAN", "program": "dft", "energy_above_hull_meV_per_atom": 10, "magnetic_order": "none"}, "notes_on_the_results": {"notes": ["At Sr and Ge, a coarser mesh of k-points may change the gradient by up to a quarter, or by 0.04 × 10²¹ V/m² where it is small.", "Where the asymmetry is near 1, Vzz's sign and axis say little."]}, "run_times": {"this_property": ["r²SCAN single point with electric field gradients (11 atoms, 1,215 k-points): 22 s on 16 vCPUs (AMD EPYC).", "r²SCAN single point with electric field gradients (11 atoms, 588 k-points): 35 s on 4 vCPUs (AMD EPYC).", "Together these used 8.2 vCPU-minutes."]}}